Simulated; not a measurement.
{"formula": "Rb3TlRu2O8", "space_group": "P-3m1", "property": "band gap", "method": {"name": "HSE06, without phonons or spin–orbit coupling", "program": "dft", "known_error": "In our one test on a magnet of a 4d or 5d metal HSE06's gap was about 2 eV wider than the measured one, and in 44 magnetic insulators of 3d metals it missed by 0.7 eV on average."}, "notes": ["Spin–orbit coupling, which is left out, may narrow this gap.", "In our tests on 202 insulators with thallium, it took 0.15 eV off the gap in the median, and up to 1.0.", "An atomic sphere holds only a third to three quarters of a 4d or 5d ion's spin.", "The remaining notes are on the crystal's structure and ground state.", "The magnetic orders were compared without spin–orbit coupling, which is strong on Ru, and can change which is lowest.", "r²SCAN can choose the wrong magnetic order, or give one to a crystal that really has none."], "values": {"band_gap_eV": 2.43, "gap_type": "direct", "valence_top_at": "H", "conduction_bottom_at": "H", "least_direct_gap_eV": 2.43, "band_gap_with_spin_orbit_eV": null, "sizes_of_the_largest_moments_within_atomic_spheres_μB": {"Ru": 0.82, "O": 0.17}}, "structure": {"cell": {"a": 6.266, "c": 8.179}, "sites": [["Rb", "1a", 0, 0, 0], ["Rb", "2d", "1/3", "2/3", 0.3451], ["Tl", "1b", 0, 0, 0.5], ["Ru", "2d", "1/3", "2/3", 0.8016], ["O", "2d", "1/3", "2/3", 0.0147], ["O", "6i", 0.1821, 0.8179, 0.7159]], "relaxed_in": "r²SCAN", "starting_structure": "a calculated one from the Alexandria database"}, "ground_state": {"method": "r²SCAN", "program": "dft", "energy_above_hull_meV_per_atom": 30, "band_gap_eV": 1.2, "band_gap_with_spin_orbit_eV": 1.07, "magnetic_order": "antiferromagnetic"}, "notes_on_the_results": {"notes": ["HSE06 with spin–orbit coupling isn't set up here for magnets. The change that the coupling makes in r²SCAN would leave a gap of 2.30 eV, but what it does to this partly filled shell there needn't hold in HSE06."]}, "run_times": {"this_property": ["HSE06 single point with band energies (14 atoms, 36 k-points, bands at 3 k-points, spin-polarised): 97 s on 16 vCPUs (Intel Xeon)."]}}